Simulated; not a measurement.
{"material": "α-In₂Se₃ (fourfold side down) on α-In₂Se₃ (fourfold side up), antiparallel, under a vertical pressure of 4 GPa", "series": ["α-In₂Se₃ (fourfold side down) on α-In₂Se₃ (fourfold side up), antiparallel: the vertical pressure changes"], "method": "Plane-wave PAW DFT in VASP, with static nuclei and a dipole correction, for a free-standing stack. It's relaxed in r²SCAN+rVV10 at 380 eV and 9×9 k-points, and again in each of rev-vdW-DF2, optB86b-vdW and LDA, on that method's own lattice. The lattice is the lone layer's. HSE06-D3(BJ) gives single points on the r²SCAN+rVV10 structures, at 350 eV and 6×6 k-points. Levels are generalised Kohn–Sham ones, on the mesh and the lines of symmetry, or for HSE06 on its mesh and at the main method's edges and valleys. Spin–orbit coupling is left out unless it's named, and starts with spin were tried in r²SCAN+rVV10. Each layer's type of structure is assumed, and it may never have been made in that form. The whole upper layer is shifted along the cell's long diagonal, and at each shift only its mean place in the plane is held. Each stacking keeps its symmetry, which in the hollows is threefold. Barriers and stresses are read from a Fourier series through those energies and slopes. The pressure is a constant force on the outermost atoms, whose work the energies include. Real bilayers switch by moving their walls, so the barrier gives no coercive field. The FFT grids are set by hand, so that compared runs share them, and VASP warns wherever one is under its accurate size.", "definitions": "In the eclipsed stacking the facing anions lie over each other, and the hollow ones are a third and two thirds of the cell's long diagonal from it. A stacking's letters are its planes' sites from the bottom, with capitals for the anions and a space between layers. Two layers are parallel if the sites run the same way from the first plane of each to its second. The binding energy is against the layers alone on the same lattice, per area of one interface, and a spacing is between the facing planes of atoms. The potential's step is the electrostatic potential in the vacuum above less that below, and so is positive where the dipole points up. An electron's vacuum level is that much higher below than above. The polarisation is the dipole per area, which is ε₀ times the step. The moved electrons are those that cross the middle of a gap as the layers are put together.", "known_errors": ["Against measurements, r²SCAN+rVV10's mean absolute error, as a share of their mean, is 16% for the steps of BN's and four dichalcogenides' parallel stacks of 2 to 6 layers (chiefly Wang et al., arXiv:2108.07659, and Cao et al., arXiv:2407.20303; 14 values, mostly too low; 18% in changes between like cases, with 13 of 16 the right way; mark met); 2.8% for a BN bilayer's steps up to 1.7 GPa (arXiv:2609.30491; 5 values, mostly too high; 13% in changes between like cases, with 10 of 10 the right way; mark met); 6% for the splittings at K between the layers of WSe₂ (2 values; 36% in changes between like cases, with 1 of 1 the right way; mark met); 7% for bilayers' shear modes (10 values, mostly too low; 29% in changes between like cases, with 4 of 4 the right way; mark met); 6% for their breathing modes (7 values, mostly too low; 48% in changes between like cases, with 5 of 5 the right way; mark met); 51% for a shear wall's width in WS₂ (Weston et al., arXiv:1911.12664, who don't define it; 1 value, too high; mark missed); 0.3% for hexagonal layers' lattice constants, against their bulk crystals' (11 values, mostly too high; 2.2% in changes between like cases, with 53 of 53 the right way; mark met); 1.6% for the distances between layers' middles, against their bulk crystals' (13 values, mostly too high; 3.4% in changes between like cases, with 67 of 67 the right way; mark met). The marks are our own, and were set beforehand.", "Barriers and binding energies weren't checked against measurements. In an early sample of these bilayers, the bridge's energy differs from the RPA's by 6% (40 cases, and 30% at worst) in r²SCAN+rVV10, and by 77% (40 cases, mostly above, and 124% at worst) in HSE06-D3(BJ). Neither the RPA nor HSE06-D3(BJ) has its own spacings, on which that energy depends steeply.", "The LDA has no long-range dispersion. Its binding energies in an early sample of bilayers differ from r²SCAN+rVV10's by 34% (144 cases, mostly below, and 50% at worst).", "In an early sample, Quantum ESPRESSO differs from VASP by 7% (47 cases, mostly below, and at worst −9.9 against +1.9 mV) in the step, and 11% (56 cases, mostly below, and 18% at worst) in the bridge's energy. Each such percentage is the sum of the differences' sizes over the sum of the values'. A later case can differ by more than the sample's worst.", "A Janus layer's own step differs between the codes through Quantum ESPRESSO's potentials, which were made for PBE. In one MoSSe layer its step is 11% under VASP's with PseudoDojo's and 5% over with SG15's, while harder potentials move VASP's by under 2%.", "Band edges and gaps weren't checked against measurements. These methods' gaps, HSE06's included, are usually under a free layer's quasiparticle gap.", "Sliding needn't be the easiest way out of a hollow, since a layer of this type can also change into its β form. "], "doubts": ["Some of these results are doubtful; see the notes after them."], "layers_from_the_bottom": [{"layer": "α-In₂Se₃ (fourfold side up)", "structure": "of α-In₂Se₃'s type", "r²SCAN+rVV10": {"own_lattice_constant_A": 4.028, "strain_percent": 0.0, "size_of_its_own_step_V": 1.364}}, {"layer": "α-In₂Se₃ (fourfold side down)", "structure": "of α-In₂Se₃'s type", "r²SCAN+rVV10": {"own_lattice_constant_A": 4.028, "strain_percent": 0.0, "size_of_its_own_step_V": 1.364}}], "symmetry": "The two hollow stackings are each other's mirror images, with the same energy and opposite dipoles. So only the first is listed, and the bridge and the eclipsed stacking have no vertical dipole.", "lattice_constant_A": {"r²SCAN+rVV10": 4.028, "rev-vdW-DF2": 4.057, "optB86b-vdW": 4.047, "LDA": 3.982}, "stackings": {"first hollow": {"sites": "AcBbA BcCaB", "spacing_A": {"r²SCAN+rVV10": 2.665, "rev-vdW-DF2": 2.562, "optB86b-vdW": 2.565, "LDA": 2.491}, "potential's_step_mV": {"r²SCAN+rVV10": -5.3, "rev-vdW-DF2": -17.1, "optB86b-vdW": -18.1, "LDA": -22.9, "HSE06-D3(BJ)": 0.1}, "upward_force_left_on_the_upper_layer_eV_per_A_per_cell": {"HSE06-D3(BJ)": -0.153}, "electrons_moved_up_1e12_per_cm2": {"r²SCAN+rVV10": [0.85]}, "rise_of_the_mean_potential_at_the_atoms_between_the_layers_mV": {"r²SCAN+rVV10": -4.2, "rev-vdW-DF2": -15.2, "rev-vdW-DF2 with spin–orbit coupling": -14.9, "optB86b-vdW": -16.0, "LDA": -22.3, "HSE06": 1.4}, "shear_mode_of_rigid_layers_per_cm": {"r²SCAN+rVV10": 21.2, "rev-vdW-DF2": 21.9, "optB86b-vdW": 21.9, "LDA": 22.9}, "breathing_mode_of_rigid_layers_per_cm": {"r²SCAN+rVV10": 37.3, "rev-vdW-DF2": 37.8, "optB86b-vdW": 37.8, "LDA": 39.2}, "gap_eV": {"r²SCAN+rVV10": 0.958, "rev-vdW-DF2": 0.489, "rev-vdW-DF2 with spin–orbit coupling": 0.478, "optB86b-vdW": 0.521, "LDA": 0.521, "HSE06": 1.302}, "valence_and_conduction_edges_against_the_vacuum_above_eV": {"r²SCAN+rVV10": [-6.783, -5.824], "rev-vdW-DF2": [-6.559, -6.07], "rev-vdW-DF2 with spin–orbit coupling": [-6.53, -6.052], "optB86b-vdW": [-6.521, -6.0], "LDA": [-6.555, -6.035], "HSE06": [-7.03, -5.729]}, "their_places": {"r²SCAN+rVV10": ["0.30 of the way from Γ to M, with 18% and 82% on the layers from the bottom", "Γ, with 46% and 55% on the layers from the bottom"], "rev-vdW-DF2 with spin–orbit coupling": ["Γ, with 1% and 99% on the layers from the bottom", "Γ, with 44% and 56% on the layers from the bottom"], "HSE06": ["0.33 of the way from Γ to M, with 42% and 57% on the layers from the bottom", "Γ, with 46% and 54% on the layers from the bottom"]}}, "bridge": {"sites": "midway between the hollows", "energy_over_the_first_hollow_meV_per_cell": {"r²SCAN+rVV10": 64.5, "LDA": 69.28, "HSE06-D3(BJ)": 76.57}, "spacing_A": {"r²SCAN+rVV10": 2.788, "LDA": 2.621}, "upward_force_left_on_the_upper_layer_eV_per_A_per_cell": {"HSE06-D3(BJ)": -0.147}}, "eclipsed": {"sites": "AcBbA AbBcA", "energy_over_the_first_hollow_meV_per_cell": {"r²SCAN+rVV10": 351.23, "rev-vdW-DF2": 367.02, "optB86b-vdW": 368.28, "LDA": 359.6, "HSE06-D3(BJ)": 412.87}, "spacing_A": {"r²SCAN+rVV10": 3.4, "rev-vdW-DF2": 3.336, "optB86b-vdW": 3.334, "LDA": 3.282}, "upward_force_left_on_the_upper_layer_eV_per_A_per_cell": {"HSE06-D3(BJ)": -0.129}}}, "sliding_between_the_hollows": {"change_in_the_step_from_the_first_to_the_second_mV": {"r²SCAN+rVV10": 10.7, "rev-vdW-DF2": 34.3, "optB86b-vdW": 36.1, "LDA": 45.7, "HSE06-D3(BJ)": -0.3}, "half_the_change_in_polarisation_pC_per_m": {"r²SCAN+rVV10": 0.047, "rev-vdW-DF2": 0.152, "optB86b-vdW": 0.16, "LDA": 0.202, "HSE06-D3(BJ)": 0.001}, "methods_agree_on_that_change's_sign": "too small to tell in some"}, "r²SCAN+rVV10_along_the_long_diagonal": {"shift_from_the_eclipsed_stacking_A": [0.0, 2.325, 3.488], "energy_meV_per_cell": [351.23, 0.0, 64.5], "spacing_A": [3.4, 2.665, 2.788], "potential's_step_mV": [0.0, -5.3, 0.0]}, "r²SCAN+rVV10_structure_in_the_first_hollow": {"cell_A": [[3.4881, -2.0138, 0.0], [3.4881, 2.0138, 0.0], [0.0, 0.0, 31.0]], "fractional_positions": {"Se": "0.0000 0.0000 0.2444; 0.3333 0.3333 0.3383; 0.0000 0.0000 0.4571; 0.3333 0.3333 0.5431; 0.6667 0.6667 0.6617; 0.3333 0.3333 0.7556", "In": "0.6667 0.6667 0.2855; 0.3333 0.3333 0.4183; 0.6667 0.6667 0.5817; 0.0000 0.0000 0.7145"}}, "notes_on_the_results": {"doubts": ["A layer's own planes slip into another stacking at these shifts from the eclipsed one, with these energies a cell over the first hollow: in r²SCAN+rVV10 at 1.2 Å (−136 meV) and 2.9 Å (−238 meV); in rev-vdW-DF2 at 1.2 Å (−176 meV) and 2.9 Å (−314 meV); in optB86b-vdW at 1.2 Å (−190 meV) and 2.9 Å (−343 meV); in LDA at 1.1 Å (−188 meV) and 2.9 Å (−369 meV). Holding its mean place shears it, which can set that off. Those points are left out below, and where one lies between the hollows no barrier, stress or wall is given. In the hollows the layers may keep their form only by symmetry."]}, "run_times": ["r²SCAN+rVV10 relaxation in VASP, 3 runs (5 atoms): 115 to 255 s each on 8 vCPUs (AMD EPYC, Intel Xeon).", "r²SCAN+rVV10 relaxation in VASP, 15 runs (5 to 10 atoms): 263 to 2,230 s each on 16 vCPUs (AMD EPYC, Intel Xeon).", "r²SCAN+rVV10 single point and bands in VASP (10 atoms): 429 s on 16 vCPUs (Intel Xeon).", "r²SCAN+rVV10 single points in VASP (10 atoms): 758 s on 16 vCPUs (AMD EPYC).", "rev-vdW-DF2 relaxation in VASP, 6 runs (5 to 10 atoms): 88 to 460 s each on 8 vCPUs (AMD EPYC, Intel Xeon).", "rev-vdW-DF2 relaxation in VASP, 5 runs (10 atoms): 687 to 1,872 s each on 16 vCPUs (AMD EPYC, Intel Xeon).", "rev-vdW-DF2 single point and bands in VASP (10 atoms): 126 s on 16 vCPUs (AMD EPYC).", "rev-vdW-DF2 single point and bands with spin–orbit coupling in VASP (10 atoms): 574 s on 32 vCPUs (AMD EPYC).", "rev-vdW-DF2 single points in VASP (10 atoms): 486 s on 8 vCPUs (AMD EPYC).", "optB86b-vdW relaxation in VASP, 6 runs (5 to 10 atoms): 81 to 456 s each on 8 vCPUs (AMD EPYC).", "optB86b-vdW relaxation in VASP, 5 runs (10 atoms): 148 to 1,840 s each on 16 vCPUs (AMD EPYC).", "optB86b-vdW single point and bands in VASP (10 atoms): 156 s on 16 vCPUs (AMD EPYC).", "optB86b-vdW single points in VASP (10 atoms): 365 s on 8 vCPUs (AMD EPYC).", "LDA relaxation in VASP, 6 runs (5 to 10 atoms): 32 to 339 s each on 8 vCPUs (AMD EPYC, Intel Xeon).", "LDA relaxation in VASP, 6 runs (10 atoms): 304 to 1,849 s each on 16 vCPUs (AMD EPYC, Intel Xeon).", "LDA single point and bands in VASP (10 atoms): 147 s on 16 vCPUs (AMD EPYC).", "LDA single points in VASP (10 atoms): 250 s on 8 vCPUs (AMD EPYC).", "HSE06-D3(BJ) single point in VASP, 3 runs (10 atoms): 702 to 1,319 s each on 32 vCPUs (AMD EPYC, Intel Xeon).", "r²SCAN+rVV10 single points with spin in VASP (10 atoms): 896 s on 16 vCPUs (AMD EPYC).", "r²SCAN+rVV10 single points of the layers, together and alone, in VASP (10 atoms): 374 s on 16 vCPUs (AMD EPYC)."]}